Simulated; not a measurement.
{"fragment": "NO", "formula": "NO", "face": "CoSi₂(111)", "about": "Part of a network of reactions for the thermal atomic layer deposition of CoSi2 on itself. The slab was cut from the crystal at rev-vdW-DF2's lattice (a = 5.349 Å), and is 10.7 Å thick, with its lowest 50% of atoms held and Si outermost. In rev-vdW-DF2 it had the lowest surface energy of 18 endings of 9 low-index faces that aren't polar, each in its smallest cell, at chemical potentials midway between those of the film's equilibria with its two neighbouring solids. In rev-vdW-DF2's tests of this slab with Cl, CO and an adatom, a finer k-mesh than the energies' moved an energy of adsorption by up to 0.02 eV (1.6%), a wider cell (where the site was the same) by 0.01 eV (1.2%), and more held layers by 0.09 eV (7.5%), where the percentages are of those energies' mean size.", "method": "Plane-wave PAW DFT. rev-vdW-DF2 made the structures and vibrations, from starts that learned potentials proposed, and r²SCAN+rVV10, optB88-vdW and RPBE are single points on those structures. optB88-vdW is close kin to rev-vdW-DF2, so their agreement shows little, and RPBE has no dispersion, so it binds large fragments too weakly. A star marks what is adsorbed. Each fragment is alone in its cell on a clean face, where a film that grows is crowded and rough. Energies are electronic, with no zero-point energy unless they say so. The slab is Co36Si72, with its lowest 54 atoms held, in a cell of 1.12 nm² by 25 Å, with a dipole correction. Its k-mesh is 2×2 shifted for structures and 3×3 shifted for energies, which are extrapolated from a Gaussian smearing of 0.2 eV. Each energy had a search for lower electronic states. rev-vdW-DF2's also tested for a magnet, and the other methods have spin only where it found one. Free molecules and solids were relaxed in rev-vdW-DF2 too, in cells and meshes of their own, and each method has one cutoff for them and the slab. Atoms count as bonded within 1.22 times the sum of their covalent radii plus 0.1 Å, and hollows of different stacking aren't told apart. Wavenumbers are with the slab held still, so by the reduced mass the stretch of a bond to one of its atoms is too low, by up to about half where that atom is much the lighter.", "search": "The learned potential PET-MAD relaxed 40 starts, which were made by docking it at random sites. It then tried 16 changes to the lowest. Another learned potential relaxed 48 more starts. DFT relaxed 5 of the proposed structures.", "known_errors": ["Against 9 binding energies of H, O and small molecules on Ru, Rh and Ir, derived from measurements, the mean absolute error was 0.33 eV (29% of the mean size) in rev-vdW-DF2, 0.49 (43%) in r²SCAN+rVV10, 0.33 (29%) in optB88-vdW and 0.29 (25%) in RPBE. In rev-vdW-DF2, all of them were too strong. RPBE's error is mostly that of NH₃ and two alkanes, which it binds too weakly or not at all. In rev-vdW-DF2, 7 differences between them of over 0.2 eV (0.61 on average) were 25% off, and 100% had the right sign. So rev-vdW-DF2 missed our pass mark (0.2 eV and 25%, with differences under 50% off and 85% right in sign). Trends between faces are barely tested. No measured case had a halogen, a precursor or a large ligand, or was on Mo or a compound.", "A random 75 early fragments were searched again, about three times as hard and from another seed. In rev-vdW-DF2 that found a state over 0.1 eV lower (3% of a mean formation energy) in 6 of them, by at most 0.8 eV. The larger ones among them had had about 50 to 65 starts on PET-MAD, where later ones have 112."], "adsorption_energy_eV": {"reaction": "NO(g) → NO*", "unpaired_electrons_in_the_gas": 1, "rev-vdW-DF2": -1.74, "r²SCAN+rVV10": -1.7, "optB88-vdW": -1.73, "RPBE": -1.03, "range": "0.71 eV, 46% of their mean size (0.04 eV without RPBE)", "signs": "agree"}, "formation_energy_eV": {"reaction": "NH3(g) + H2O(g) → NO* + 2.5 H2(g)", "rev-vdW-DF2": 2.48, "r²SCAN+rVV10": 2.76, "optB88-vdW": 2.37, "RPBE": 3.06, "range": "0.69 eV, 26% of their mean size (0.39 eV without RPBE)", "signs": "agree"}, "desorption": {"about": "Whole, by detailed balance with an ideal gas, assuming that every collision sticks with no barrier, on 15 sites a nm². It may react sooner. The adsorbate's atoms vibrate harmonically on a rigid slab, with imaginary modes and those under 50 cm⁻¹ raised to that, which understates the entropy of what is loosely bound.", "°C": [200, 300, 400], "rev-vdW-DF2_zero_point_change_on_adsorbing_eV": 0.05, "free_energy_of_adsorption_at_10_Pa_eV": {"rev-vdW-DF2": [-0.48, -0.22, 0.04], "r²SCAN+rVV10": [-0.44, -0.18, 0.08], "optB88-vdW": [-0.47, -0.21, 0.05], "RPBE": [0.23, 0.49, 0.74]}, "log10_rate_constant_per_s": {"rev-vdW-DF2": [-0.9, 2.2, 4.4], "r²SCAN+rVV10": [-0.5, 2.6, 4.7], "optB88-vdW": [-0.8, 2.3, 4.4], "RPBE": [6.6, 8.4, 9.7], "range": [7.5, 6.2, 5.3], "range_without_RPBE": [0.4, 0.4, 0.3]}}, "in_rev-vdW-DF2": {"bonded": "N to 1 Co and 1 Si; O to 1 Si", "bonds_to_the_slab_Å": {"N1–Si(s)": [1.84], "N1–Co(s)": [1.84], "O2–Si(s)": [1.81]}, "own_bonds_Å": {"N1–O2": 1.38}, "bader_charge_e": -1.57, "bader_charges_e": {"N1": -0.75, "O2": -0.82}, "work_function_eV": {"clean": 5.15, "with_it": 5.26}, "d_band_centre_of_the_bonded_atoms_when_clean_eV": -1.26, "largest_move_of_a_slab_atom_Å": 0.23, "wavenumbers_cm-1": "174 305 375 453 506 888", "poses_and_their_eV_above_it_on_the_structures_mesh": [["N to 1 Co and 1 Si; O to 1 Si", 0.0], ["N to 1 Co and 1 Si", 0.06], ["N to 1 Co and 2 Si; O to 1 Si", 0.1]], "structure_Å": "N1 0.00 0.00 1.00; O2 1.08 -0.68 1.52; Co(s) 0.38 0.61 -0.70; Si(s) -1.53 -0.65 0.21; Si(s) 2.22 -0.62 0.12"}, "run_times": ["a search for a fragment's poses with the learned potential PET-MAD (110 atoms): 275 s on 16 vCPUs (AMD EPYC).", "relaxations with a learned potential, and not DFT (110 atoms): 5 s on one shared H100.", "rev-vdW-DF2 relaxation of a slab, 6 runs (108 to 110 atoms): 32 to 121 s each on 16 vCPUs (AMD EPYC).", "rev-vdW-DF2 single point on a slab, with a search for lower electronic states, 4 runs (108 to 110 atoms): 21 to 354 s each on 16 vCPUs (AMD EPYC).", "r²SCAN+rVV10 single point on a slab, with a search for lower electronic states, 2 runs (108 to 110 atoms): 135 to 153 s each on 16 vCPUs (AMD EPYC).", "optB88-vdW single point on a slab, with a search for lower electronic states, 2 runs (108 to 110 atoms): 38 to 57 s each on 16 vCPUs (AMD EPYC).", "RPBE single point on a slab, with a search for lower electronic states, 2 runs (108 to 110 atoms): 31 to 50 s each on 16 vCPUs (AMD EPYC).", "rev-vdW-DF2 force constants of an adsorbate by finite differences in the DFT code (110 atoms): 196 s on 16 vCPUs (AMD EPYC)."]}